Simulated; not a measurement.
{"formula": "Ta2PtSe2S4", "space_group": "C2/m", "property": "relaxed structure and formation energy", "method": {"name": "r²SCAN+rVV10", "program": "dft", "known_error": "On layered crystals in our tests, it missed measured formation enthalpies by 0.08 eV per atom and volumes by 1.9% on average. Its competing phases and elements may have used any of our builds. Put on one zero, their energies agreed within 0.13 meV per atom in nine of ten, but about one magnetic run in fifty ended in another state."}, "notes": ["A learned potential took the relaxation's first steps, and DFT finished it. No distortion of lower symmetry was looked for, except any that an order of spins or orbitals brings, so the crystal may be unstable against one.", "The values with spin–orbit coupling rest on a further run, with no atom moved. All the others leave it out.", "The hull is built from a list of measured and predicted phases of these elements, in the same method. Most of those were relaxed by a learned potential and then loosely by DFT, which in a few left the potential's cell as it was.", "In our tests the cohesive energies of 22 transition metals missed by 0.4 eV per atom on average, and a compound carries its elements' errors in proportion.", "The states at the Fermi level are averaged over about 0.1 eV.", "A label such as S1 counts that element's sites, in the structure's order.", "The formation energy is relative to fcc Pt, bcc Ta, trigonal Se and orthorhombic S₈.", "Our list of phases has no other structure of this formula, so none was compared."], "values": {"formation_energy_eV_per_atom": -0.919, "energy_above_hull_meV_per_atom": 34, "cohesive_energy_eV_per_atom": 5.42, "band_gap_eV": 0.0, "states_at_fermi_level_per_eV_per_atom": 0.14, "unenhanced_sommerfeld_coefficient_mJ_per_K2_per_mol_of_atoms": 0.33, "density_g_per_cm3": 7.52, "volume_Å3_per_atom": 20.7, "magnetic_order": "none", "formation_energy_with_spin_orbit_eV_per_atom": -0.909, "band_gap_with_spin_orbit_eV": 0.0, "states_at_fermi_level_with_spin_orbit_per_eV_per_atom": 0.14, "dimensions_of_bonding": 2, "is_polar": false, "nearest_neighbours_Å": {"Pt–S": 2.34, "Pt–Se": 2.46, "Ta–S": 2.48}, "neighbours": {"Pt": "2 S at 2.34 Å, 2 Se at 2.46 Å and 4 Ta at 3.28 Å [PtS₂Se₂ square, angles 85 to 95°]", "Ta": "5 S (2 at 2.48, 2 at 2.49 and 1 at 2.61 Å), 2 Se at 2.61 Å and 2 Pt at 3.28 Å", "Se": "1 Pt at 2.46 Å and 2 Ta at 2.61 Å", "S1": "1 Pt at 2.34 Å and 2 Ta at 2.49 Å", "S2": "3 Ta (2 at 2.48 and 1 at 2.61 Å)"}, "shortest_distances_of_other_pairs_Å": {"Pt–Pt": 3.32, "Ta–Ta": 3.32}, "lowest_mixture_of_other_formulas": [{"formula": "TaS2", "space_group": "P6_3/mmc", "share_of_atoms": 0.667, "formation_energy_eV_per_atom": -1.209, "structure_is_from": "the Materials Project"}, {"formula": "PtSe2", "space_group": "P-3m1", "share_of_atoms": 0.333, "formation_energy_eV_per_atom": -0.443, "structure_is_from": "the Materials Project"}], "energy_above_that_mixture_meV_per_atom": 34}, "structure": {"cell": {"a": 12.316, "b": 3.321, "c": 10.429, "beta": 119.15}, "sites": [["Pt", "2a", 0, 0, 0], ["Ta", "4i", 0.313, 0, 0.7017], ["Se", "4i", 0.2284, 0, 0.1338], ["S", "4i", 0.0171, 0, 0.233], ["S", "4i", 0.3389, 0, 0.4678]], "relaxed_in": "r²SCAN+rVV10", "before_relaxation": {"source": "a calculated one from the Open Quantum Materials Database", "space_group": "C2/m", "cell": {"a": 13.398, "b": 3.327, "c": 10.742, "beta": 121.74}, "sites": [["Pt", "2a", 0, 0, 0], ["Ta", "4i", 0.317, 0, 0.7034], ["Se", "4i", 0.2174, 0, 0.133], ["S", "4i", 0.0239, 0, 0.2328], ["S", "4i", 0.3298, 0, 0.4677]]}}, "notes_on_the_results": {"notes": ["Through its 2 Se and 2 S, Pt shares edges with 4 Ta. Through its 2 Se and 5 S, Ta shares faces with 2 Ta, and edges with 2 Pt and 2 Ta.", "The strongest bonds, judged by their lengths, form layers, and the shortest contact between those is Se–Se at 3.50 Å.", "No lower state came from starting with parallel spins.", "It has no gap, as the valence and conduction bands overlap, by at least 0.26 eV.", "With spin–orbit coupling it has no gap, as the valence and conduction bands overlap by at least 0.30 eV. Without it there is none, as they overlap by at least 0.26 eV. The two overlaps come from different k-points, so a change in them needn't all be the coupling's."]}, "run_times": {"relaxation_and_ground_state": ["The learned potential PET-MAD, first guess at the structure, which DFT may not use (9 atoms): 19 s on 4 vCPUs (AMD EPYC).", "r²SCAN+rVV10 single point, 2 runs (9 atoms): 21 s (225 k-points, light settings) and 24 s (54 k-points, spin-polarised) on 4 vCPUs (Intel Xeon).", "r²SCAN+rVV10 single point, 2 runs (9 atoms, 225 k-points, spin-polarised, light settings): 6 to 7 s each on 16 vCPUs (AMD EPYC).", "r²SCAN+rVV10 relaxation, 2 runs (9 atoms): 13 s (225 k-points, 9 steps) and 25 s (480 k-points, 4 steps) on 16 vCPUs.", "r²SCAN+rVV10 single point with band energies, 3 runs (9 atoms, 240 k-points): from 6 s (bands at 67 k-points) to 15 s (bands at 1,215 k-points) on 16 vCPUs, summing to 33 s.", "r²SCAN+rVV10 single point with density of states (9 atoms, 108 k-points, 864-point k-mesh for the density of states): 7 s on 16 vCPUs (AMD EPYC).", "r²SCAN+rVV10+SOC single point with density of states (9 atoms, 108 k-points, 864-point k-mesh for the density of states): 2.2 min on 16 vCPUs (Intel Xeon).", "r²SCAN+rVV10+SOC single point with band energies (9 atoms, 108 k-points, bands at 11 k-points): 8 s on 16 vCPUs (AMD EPYC).", "Together these used 65 vCPU-minutes."]}}